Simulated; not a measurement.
{"formula": "Y3Mg3PtGa2", "space_group": "P-62m", "property": "orbital make-up of the electronic states", "method": {"name": "r²SCAN, with Löwdin's projections of the states", "program": "our DFT code", "known_error": "In our tests on 61 crystals, our DFT code and VASP agreed within 0.05 eV on a centre and 1 point on a share nine times in ten, but another choice of orbitals often changes a share by 10 to 60% of itself, and typically moves a centre by 0.1 eV, or by 0.3 for an early metal's d and 0.7 for a metal's p."}, "notes": ["Our DFT code projects the states on free atoms' orbitals, made orthogonal by Löwdin's method, and our own script averages over energy, so counts and shares are approximate.", "A shell's centre is the mean energy of the middle 80% of its filled states, over all its element's atoms, and its marks are the means around their 10% and 90% points. Its count includes its share of the bonds, so a formally empty shell has one too.", "Energies are from the Fermi level, and states are counted down to −12 eV, or −17 for Y 4d, Ga 4s and Ga 4p. A shell may have gaps between its marks, so its centre is a mean and needn't be a level. Weight in a distant band can pull a mark far out, and the centre too.", "Densities of states are of both spins, and are converged to about 5%, except beside narrow peaks and in dips. Those at the Fermi level are averaged over about 0.1 eV, so beside a steep edge they take in its tail.", "The rest of the states lies in shells that aren't named, such as most elements' outer s, or in no orbital, as between the atoms. Most metals' empty p shells aren't projected on, so their neighbours' counts and shares take in part of that weight.", "The d shell of Y is wide enough to take in part of the neighbours' states, so its weight in the filled states and at the Fermi level can be too high.", "These states are calculated without spin–orbit coupling, which would split Pt 5d."], "structure": {"cell": {"a": 7.302, "c": 4.31}, "sites": [["Y", "3f", 0.4115, 0, 0], ["Mg", "3g", 0.7613, 0, 0.5], ["Pt", "1a", 0, 0, 0], ["Ga", "2d", "1/3", "2/3", 0.5]], "relaxed_in": "r²SCAN", "starting_structure": "a calculated one from the Open Quantum Materials Database"}, "values": {"filled_shells": {"Y 4d": {"electrons_per_atom": 2.2, "centre_eV": -1.59, "lower_mark_eV": -5.0, "upper_mark_eV": -0.2}, "Pt 5d": {"electrons_per_atom": 9.3, "centre_eV": -3.23, "lower_mark_eV": -3.8, "upper_mark_eV": -2.3}, "Ga 4s": {"electrons_per_atom": 1.3, "centre_eV": -6.07, "lower_mark_eV": -7.1, "upper_mark_eV": -3.4}, "Ga 4p": {"electrons_per_atom": 3.0, "centre_eV": -1.41, "lower_mark_eV": -3.5, "upper_mark_eV": -0.3}}, "states_at_the_fermi_level_per_eV_per_atom": 0.56, "mean_states_per_eV_per_atom_in_ranges_from_the_fermi_level": {"−1.5 to 0 eV": 0.68, "−0.3 to 0 eV": 0.86, "0 to 0.3 eV": 0.44, "0 to 1.5 eV": 0.38}, "shares_at_the_fermi_level_percent": {"Y 4d": 53, "Ga 4p": 21, "Pt 5d": 3, "the rest": 23}, "states_at_the_fermi_level_per_eV_per_atom_of_its_element": {"Y 4d": 0.89, "Pt 5d": 0.14, "Ga 4s": 0.011, "Ga 4p": 0.52}}, "ground_state": {"method": "r²SCAN", "program": "our DFT code", "energy_above_hull_meV_per_atom": 0, "magnetic_order": "none"}, "notes_on_the_results": {"notes": ["Within 1.5 eV of the Fermi level the density of states, per eV and atom and averaged over about 0.1 eV, is highest (1.22) at −0.40 eV. It stays above half of that from −0.62 to −0.03 eV. Within 1.5 eV of the Fermi level it is lowest (0.29) at +1.05 eV."]}, "run_times": {"this_property": ["Our DFT code, r²SCAN single point with density of states (9 atoms, 288 k-points, 1,815-point k-mesh for the density of states): 18 s on 16 vCPUs (AMD EPYC)."]}}